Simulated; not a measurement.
{"formula": "Y4GaTe3", "space_group": "Cmmm", "property": "relaxed structure and formation energy", "method": {"name": "r²SCAN+rVV10", "program": "dft"}, "notes": ["A learned potential took the relaxation's first steps, and DFT finished it. No distortion of lower symmetry was looked for, except any that an order of spins or orbitals brings, so the crystal may be unstable against one.", "The values with spin–orbit coupling rest on a further run, with no atom moved. All the others leave it out.", "The hull is built from a list of measured and predicted phases of these elements, in the same method. Most of those were relaxed by a learned potential and then loosely by DFT, which in a few left the potential's cell as it was.", "In our tests the cohesive energies of 22 transition metals missed by 0.4 eV per atom on average, and a compound carries its elements' errors in proportion.", "The states at the Fermi level are averaged over about 0.1 eV.", "A label such as Y1 counts that element's sites, in the structure's order.", "The formation energy is relative to hcp Y (ferromagnetic in r²SCAN+rVV10, unlike the real metal; the moments lower that metal by about 40 meV per Y atom), α-Ga and trigonal Te."], "structure": {"cell": {"a": 8.715, "b": 12.203, "c": 4.28}, "sites": [["Y", "4g", 0.2739, 0, 0], ["Y", "4j", 0, 0.266, 0.5], ["Ga", "2c", 0.5, 0, 0.5], ["Te", "2d", 0, 0, 0.5], ["Te", "4e", 0.25, 0.25, 0]], "relaxed_in": "r²SCAN+rVV10", "before_relaxation": {"source": "a calculated one from the Alexandria database", "space_group": "Cmmm", "cell": {"a": 8.755, "b": 12.279, "c": 4.302}, "sites": [["Y", "4g", 0.2726, 0, 0], ["Y", "4j", 0, 0.2654, 0.5], ["Ga", "2c", 0.5, 0, 0.5], ["Te", "2d", 0, 0, 0.5], ["Te", "4e", 0.25, 0.25, 0]]}}, "values": {"formation_energy_eV_per_atom": -1.417, "energy_above_hull_meV_per_atom": 11, "cohesive_energy_eV_per_atom": 4.91, "band_gap_eV": 0.0, "states_at_fermi_level_per_eV_per_atom": 0.32, "unenhanced_sommerfeld_coefficient_mJ_per_K2_per_mol_of_atoms": 0.76, "density_g_per_cm3": 5.9, "volume_Å3_per_atom": 28.45, "magnetic_order": "none", "formation_energy_with_spin_orbit_eV_per_atom": -1.41, "band_gap_with_spin_orbit_eV": 0.0, "states_at_fermi_level_with_spin_orbit_per_eV_per_atom": 0.32, "dimensions_of_bonding": 3, "is_polar": false, "nearest_neighbours_Å": {"Y–Ga": 2.86, "Y–Te": 3.06}, "neighbours": {"Y1": "2 Ga at 2.91 Å and 4 Te (2 at 3.06 and 2 at 3.21 Å)", "Y2": "1 Ga at 2.86 Å and 5 Te (4 at 3.06 and 1 at 3.25 Å)", "Ga": "6 Y (2 at 2.86 and 4 at 2.91 Å) [octahedron, angles 85 to 95°]", "Te1": "6 Y (4 at 3.21 and 2 at 3.25 Å)", "Te2": "6 Y at 3.06 Å"}, "shortest_distances_of_other_pairs_Å": {"Y–Y": 3.94}, "lowest_mixture_of_other_formulas": [{"formula": "Y6GaTe5", "space_group": "C2/m", "share_of_atoms": 0.9, "formation_energy_eV_per_atom": -1.497, "structure_is_from": "Alexandria"}, {"formula": "YGa", "space_group": "Cmcm", "share_of_atoms": 0.1, "formation_energy_eV_per_atom": -0.773, "structure_is_from": "the Materials Project"}], "energy_above_that_mixture_meV_per_atom": 8}, "notes_on_the_results": {"notes": ["Through its 4 Te, Y1 shares edges with 5 Y, and corners with 10 Y (Y–Te–Y 84 to 180°). Through its 5 Te, Y2 shares edges with 8 Y, and corners with 9 Y (Y–Te–Y 84 to 180°). That count leaves out Ga.", "The crystal lies 11 meV per atom above another structure of this formula, one from Alexandria in space group P2/c. That structure has a formation energy of −1.428 eV per atom and 28.5 Å³ per atom, and is listed with 16 atoms in its primitive cell. On its own mesh of k-points, that structure's gap is zero in r²SCAN+rVV10.", "No lower state came from starting with parallel spins."], "on_the_method": {"known_error": "On compounds with a large volume per atom in our tests, it missed measured formation enthalpies by 0.06 eV per atom and volumes by 1.7% on average. Its competing phases and elements may have used any of our builds. Put on one zero, their energies agreed within 0.13 meV per atom in nine of ten, but about one magnetic run in fifty ended in another state."}}, "run_times": {"relaxation_and_ground_state": ["The learned potential PET-MAD, first guess at the structure, which DFT may not use (8 atoms): 10 s on 4 vCPUs (AMD EPYC).", "r²SCAN+rVV10 single point, 5 runs (8 atoms): from 11 s (128 k-points, light settings) to 22 s (384 k-points) on 4 vCPUs, summing to 84 s.", "r²SCAN+rVV10 relaxation (8 atoms, 168 k-points, 5 steps): 9 s on 16 vCPUs (AMD EPYC).", "r²SCAN+rVV10 single point with band energies (8 atoms, 224 k-points, bands at 168 k-points): 13 s on 16 vCPUs (AMD EPYC).", "r²SCAN+rVV10 single point with density of states (8 atoms, 105 k-points, 840-point k-mesh for the density of states): 12 s on 16 vCPUs (AMD EPYC).", "r²SCAN+rVV10+SOC single point with density of states (8 atoms, 105 k-points, 840-point k-mesh for the density of states): 26 s on 16 vCPUs (AMD EPYC).", "Together these used 22 vCPU-minutes."]}}